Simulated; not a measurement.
{"formula": "Ni(IO3)2·2H2O", "space_group": "Pbca", "property": "band gap and magnetic moments under pressure", "method": {"name": "r²SCAN+rVV10, from cells of slightly less and more volume with the shape and atoms relaxed, at 0 K", "program": "dft", "known_error": "In our tests of r²SCAN on nine mostly stiff crystals without moments, the gap's dE/d ln V was on average 1.0 eV from the measured one and its dE/dP 7 meV per GPa, though a soft crystal's error per GPa can be many times that, and those tests say nothing of a magnet's slopes."}, "notes": ["Its molecules, chains or layers are only weakly bound to one another, so the modulus, and any slope per GPa, is rough.", "The slopes leave out spin–orbit coupling, which can change them.", "The remaining notes are on the crystal's structure and ground state.", "Without a U, the gap in r²SCAN+rVV10 of a compound with moments on an open d shell can be several times too narrow.", "r²SCAN+rVV10 can choose the wrong magnetic order, or give one to a crystal that really has none."], "values": {"gap_slope_with_pressure_meV_per_GPa": -113, "gap_slope_with_log_volume_eV": 3.17, "least_direct_gap_slope_with_log_volume_eV": 3.17, "log_moment_slope_with_log_volume": -0.03, "hydrostatic_bulk_modulus_GPa": 28.0}, "structure": {"cell": {"a": 6.508, "b": 9.048, "c": 11.988}, "sites": [["Ni", "4a", 0, 0, 0], ["H", "8c", 0.2743, 0.0669, 0.1473], ["H", "8c", 0.249, 0.6053, 0.645], ["I", "8c", 0.2149, 0.2252, 0.3649], ["O", "8c", 0.0527, 0.7104, 0.4492], ["O", "8c", 0.1725, 0.7222, 0.2265], ["O", "8c", 0.1758, 0.0761, 0.8719], ["O", "8c", 0.2413, 0.0183, 0.5971]], "relaxed_in": "r²SCAN+rVV10", "starting_structure": "a measured one from the Crystallography Open Database"}, "ground_state": {"method": "r²SCAN+rVV10", "program": "dft", "energy_above_hull_meV_per_atom": 0, "band_gap_eV": 2.32, "band_gap_with_spin_orbit_eV": 2.24, "magnetic_order": "antiferromagnetic"}, "notes_on_the_results": {"notes": ["With 2% less and more volume (steps of 0.02 in ln V), and the shape and atoms relaxed, in the same magnetic order, the pressure changes by +0.59 and −0.53 GPa, which is a bulk modulus of 28.0 GPa. Each 1% of volume changes a by 0.55%, b by 0.19% and c by 0.26%.", "The r²SCAN+rVV10 gap changes by −64 meV when squeezed and by +63 meV when stretched, so dE/d ln V is 3.17 eV and dE/dP is −113.3 meV per GPa.", "The gap stays direct, so the least direct gap has nearly the same slope.", "The integral of the spin density's size, which is 0.14 μB per atom, changes by +0.05% when squeezed and by −0.05% when stretched, so d ln m/d ln V is −0.03."]}, "run_times": {"this_property": ["r²SCAN+rVV10 relaxation in a fixed cell, 8 runs (60 atoms, 60 k-points, spin-polarised): from 63 s to 6.0 min (both of those: 4 steps) on 16 vCPUs, summing to 26 min.", "r²SCAN+rVV10 single point with band energies, 3 runs (60 atoms, 60 k-points, bands at 39 k-points, spin-polarised): 79 s to 2.1 min each on 16 vCPUs (Intel Xeon), summing to 4.8 min.", "Together these used 8.2 vCPU-hours."]}}